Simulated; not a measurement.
{"formula": "BaZnOTe", "space_group": "Cmcm", "property": "Bader charges", "method": {"name": "r²SCAN+rVV10, with Bader's analysis of the density", "program": "our DFT code", "known_error": "In our tests on over 100 crystals, our DFT code's and VASP's mean charges of an element differed by 0.01 e in the median, and by about 0.3 e at most, in perchlorates, where our DFT code's match a calculation with all the electrons."}, "notes": ["A Bader charge is not an oxidation state: in a salt it's usually smaller, and in an alloy it also counts how the atoms share the space.", "Our own script averages the atoms' charges, and gives any maximum of the density on a bond between two like atoms of a non-metal or metalloid to those atoms.", "The values leave out spin–orbit coupling.", "The remaining notes are on the crystal's structure and ground state.", "The gap of an oxide of Zn, Cd, In or tetravalent Sn in r²SCAN+rVV10 is often half the real one.", "With spin–orbit coupling a gap in r²SCAN+rVV10 is usually too narrow, so it needn't be nearer the real one than the gap without."], "values": {"mean_charges_e": {"Ba": 1.47, "Zn": 0.87, "O": -1.38, "Te": -0.96}, "mean_basin_volumes_Å3": {"Ba": 25.5, "Zn": 12.8, "O": 15.3, "Te": 38.9}}, "structure": {"cell": {"a": 4.241, "b": 13.956, "c": 6.256}, "sites": [["Ba", "4c", 0, 0.409, 0.25], ["Zn", "4c", 0, 0.0881, 0.25], ["O", "4a", 0, 0, 0], ["Te", "4c", 0, 0.6957, 0.25]], "relaxed_in": "r²SCAN+rVV10", "starting_structure": "a calculated one from the Open Quantum Materials Database"}, "ground_state": {"method": "r²SCAN+rVV10", "program": "our DFT code", "energy_above_hull_meV_per_atom": 72, "magnetic_order": "none"}, "notes_on_the_results": {"notes": ["The remaining notes are on the crystal's structure and ground state.", "The crystal's relaxation began in space group Cmc2_1 with 8 atoms in the primitive cell, and ended within 0.03 Å of the higher symmetry of space group Cmcm.", "Another structure of this formula, one from Alexandria in space group P6_3mc, lies 38 meV per atom below the crystal."]}, "run_times": {"this_property": ["Our DFT code, r²SCAN+rVV10 single point with Bader charges (8 atoms, 216 k-points): 48 s on 4 vCPUs (Intel Xeon)."]}}